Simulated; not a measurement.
{"formula": "MgWO4", "space_group": "P2/c", "property": "the cohesive energy, and the share of it that comes from correlation", "method": {"name": "AFQMC on cohesion, starting from the crystal as relaxed in r²SCAN", "program": "Our DFT code; VASP 6.6.1", "as_run": ["Our DFT code calculated the energy by auxiliary-field quantum Monte Carlo (AFQMC) for the structure that r²SCAN relaxed, in a supercell of 12 atoms at one k-point, with a basis made from PBEsol's orbitals. VASP carried it to the infinite crystal by the random-phase approximation (RPA) on Hartree–Fock orbitals."], "by_quantity": ["cohesive energy: AFQMC"], "in_general": "Auxiliary-field quantum Monte Carlo (AFQMC), without a constraint, in a supercell of up to 168 electrons, carried to the infinite crystal by Hartree–Fock and the random-phase approximation (RPA). It leaves out vibrations and spin–orbit coupling. Our DFT code does the random walk, with harder atomic datasets than a ground state's, at their own cutoff. VASP gives Hartree–Fock and the RPA. Our own scripts choose the supercells, extrapolate in the basis and the k-mesh, and add the parts.", "caveats": ["The error is judged from tests against measurements, the walk's noise and the supercell's shape."]}, "notes": ["Our DFT code calculated the energy by auxiliary-field quantum Monte Carlo (AFQMC) for the structure that r²SCAN relaxed, in a supercell of 12 atoms at one k-point, with a basis made from PBEsol's orbitals. VASP carried it to the infinite crystal by the random-phase approximation (RPA) on Hartree–Fock orbitals.", "All of these leave out spin–orbit coupling, which lowers a free atom of W. That would make a measured cohesive energy lower by up to 0.06 eV per atom, which the error doesn't include.", "The error is judged from tests against measurements, the walk's noise and the supercell's shape. Much of it cancels between two forms of one formula, whose corrections have differed by about 0.02 eV per atom in our runs. The walk had 208 orbitals, and was carried to a complete basis by walking with more for each electron in the same cell. The last part of that way is by a rule that we fitted on smaller crystals and free atoms. It adds 0.45 eV per atom to the crystal's energy, which the free atoms' calculated part largely cancels."], "caution": "Some of these results are doubtful; see the notes after them.", "values": {"cohesive_energy_by_AFQMC_in_eV_per_atom": 6.15, "correction_by_AFQMC_to_the_cohesive_energy_in_eV_per_atom": -0.01, "share_of_the_cohesive_energy_that_comes_from_correlation_in_%": 44}, "structure": {"cell": {"a": 4.685, "b": 5.687, "c": 4.923, "beta": 90.5}, "sites": [["Mg", "2e", 0, 0.1712, 0.25], ["W", "2f", 0.5, 0.6827, 0.25], ["O", "4g", 0.243, 0.1229, 0.5995], ["O", "4g", 0.284, 0.3925, 0.0634]], "relaxed_in": "r²SCAN", "starting_structure": "a measured one from the Crystallography Open Database"}, "notes_on_the_results": {"notes": ["Cohesive energy by AFQMC: 6.15 ± 0.09 eV per atom, from free atoms that are calculated in the same way, without zero-point motion.", "r²SCAN itself gives 6.16 eV per atom, so the correction by AFQMC is −0.01 ± 0.09.", "That correction is no more than its error, so it doesn't settle whether the two methods disagree.", "On the same structure, Hartree–Fock gives 3.46 eV per atom, and with the RPA's correlation on its orbitals it gives 5.50. The walk adds 0.65 to that, since the RPA overstates the free atoms' correlation more than the crystal's. So correlation gives 44 ± 1% of the cohesive energy."], "on_the_method": {"uncertainty_of_the_calculation": {"cohesive energy": "0.09 eV per atom"}}}, "run_times": {"this_calculation": ["Our DFT code, PBEsol ground state (12 atoms, 3×3×3 k-mesh): 3 s on 4 vCPUs (Intel Xeon).", "Our DFT code, free-projection AFQMC energy with its PBEsol orbitals, 2 runs (12 atoms, 1 k-point, 64 correlated electrons): 7.3 min (208 orbitals, statistical error of 1.4 meV per atom) and 45 min (384 orbitals, statistical error of 1.6 meV per atom) on 32 vCPUs (AMD EPYC)."]}}